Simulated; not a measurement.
{"formula": "La5Ir2Au", "space_group": "I4/mcm", "property": "electric field gradients and quadrupole couplings", "method": {"name": "r²SCAN", "program": "dft", "known_error": "These runs use the DFT code's usual PAW data, as the ground state did."}, "notes": ["The gradients are for atoms at rest. Vzz is the tensor's principal value of largest size. A coupling is the size of eQVzz/h, for the isotope's tabulated quadrupole moment Q (Stone, IAEA, INDC(NDS)-0833, 2021). A site's number counts its element's sites in the structure's order.", "Spin–orbit coupling is left out, which can move the gradients at and beside Ir and Au. In our tests it moved some heavy elements' by next to nothing, and Bi's in Bi₂Se₃ by over half.", "The gradients are those of the magnetic state, whose order, uneven filling of the orbitals or slight distortion can give a site a gradient or an asymmetry that the structure's symmetry forbids. Where it makes a site's atoms differ, the largest is given. An NQR line leaves out the hyperfine field of that order, which would split it."], "caution": "Some of these results are doubtful; see the notes after them.", "values": {"sites": {"La1": {"Vzz_1e21_V_per_m2": 5.48, "asymmetry": 0.0, "isotope": "139La", "quadrupole_coupling_size_MHz": 27.3, "highest_NQR_line_MHz": 5.85}, "La2": {"Vzz_1e21_V_per_m2": 4.72, "asymmetry": 0.03, "isotope": "139La", "quadrupole_coupling_size_MHz": 23.5, "highest_NQR_line_MHz": 5.04}, "Ir": {"Vzz_1e21_V_per_m2": -10.8, "asymmetry": 0.75, "isotope": "191Ir", "quadrupole_coupling_size_MHz": 213, "highest_NQR_line_MHz": 116}, "Au": {"Vzz_1e21_V_per_m2": -10.3, "asymmetry": 0.0, "Vzz_axis": "along c (towards a neighbouring La)", "isotope": "197Au", "quadrupole_coupling_size_MHz": 136, "highest_NQR_line_MHz": 67.9}}}, "structure": {"cell": {"a": 8.005, "c": 14.042}, "sites": [["La", "4c", 0, 0, 0], ["La", "16l", 0.1643, 0.6643, 0.1342], ["Ir", "8h", 0.3637, 0.8637, 0], ["Au", "4a", 0, 0, 0.25]], "relaxed_in": "r²SCAN", "starting_structure": "a calculated one from the Alexandria database"}, "ground_state": {"method": "r²SCAN", "program": "dft", "energy_above_hull_meV_per_atom": 19, "magnetic_order": "ferromagnetic", "kind_of_order_is_decided_in_this_method": false}, "notes_on_the_results": {"notes": ["By Löwdin's projections in the DFT code, Au's d orbitals hold 9.61 electrons, and dxy + dx²−y² − (dxz + dyz)/2 − dz² is +0.01, with z along the axis of Vzz. These counts move charge from anions to cations, so they compare only between sites with like neighbours, and to about 0.03 electron. A positive imbalance makes Vzz more positive, but uneven p orbitals, which aren't counted, often outweigh it.", "The gradient at Au is less sure than the known error says. Those of linear gold(I) were 11 to 38% too small, and those of square-planar gold(III) up to 1.9 mm/s off, most of all where the measured one is near zero.", "The gradient at Ir is less sure than the known error says.", "At La1, La2 and Ir, a coarser mesh of k-points may change the gradient by up to a quarter, or by 0.04 × 10²¹ V/m² where it is small.", "The remaining notes are on the crystal's structure and ground state.", "The magnetic order is undecided, since a rougher run with opposed spins, which are slight within the atomic spheres, ended near or below parallel spins and wasn't followed up. DFT often gives a metal weak moments that the real one lacks, so this one's may not be real."]}, "run_times": {"this_property": ["r²SCAN single point with electric field gradients (16 atoms, 432 k-points, spin-polarised): 11 min on 16 vCPUs (Intel Xeon).", "r²SCAN single point with electric field gradients on a coarser k-mesh as a check (16 atoms, 200 k-points, spin-polarised): 8.7 min on 4 vCPUs (Intel Xeon).", "r²SCAN single point (16 atoms, 200 k-points, spin-polarised): 65 s on 16 vCPUs (AMD EPYC).", "Together these used 3.9 vCPU-hours."]}}